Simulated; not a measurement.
{"formula": "NH4Ni(HCO2)Cl2", "space_group": "C2/c", "property": "refractive index and optical absorption", "method": {"name": "r²SCAN+U+rVV10 by independent particles, moved to HSE06's gap, without excitons, local fields, phonons or spin–orbit coupling", "program": "dft", "known_error": "We have no test on magnets, and in our tests on 54 other crystals with direct gaps over 1.2 eV, it missed the refractive index measured below the gap by 3% on average."}, "notes": ["In a magnet one shift for all transitions is crude, and those within an ion's own shell, which colour many such crystals, are missing. Local fields would lower the index and the absorption most for light polarised perpendicular to its chains.", "The onsets share the error of HSE06's gap. In our tests on 44 magnetic insulators of 3d metals, HSE06 missed the measured gap, mostly an edge of absorption, by 0.7 eV on average, and was usually too wide.", "Coordinates of k are in the reciprocal axes of the conventional cell.", "The remaining notes are on the crystal's structure and ground state.", "In our tests on oxides of divalent Mn or Ni, the gap in r²SCAN with a U was mostly too narrow, by up to 1.8 eV.", "r²SCAN+U+rVV10 can choose the wrong magnetic order, or give one to a crystal that really has none."], "caution": "The crystal's structure or ground state is in some doubt; see the notes after the results.", "structure": {"cell": {"a": 7.483, "b": 11.311, "c": 6.734, "beta": 107.79}, "sites": [["N", "4e", 0, 0.3217, 0.25], ["H", "4e", 0, 0.6798, 0.25], ["H", "8f", 0.0171, 0.2688, 0.3805], ["H", "8f", 0.1139, 0.3756, 0.269], ["Ni", "4a", 0, 0, 0], ["C", "4e", 0, 0.7769, 0.25], ["O", "8f", 0.0099, 0.1736, 0.5863], ["Cl", "8f", 0.2328, 0.0431, 0.3285]], "relaxed_in": "r²SCAN+U+rVV10 (U = 2.4 eV on Ni)", "starting_structure": "a calculated one from the Materials Project"}, "values": {"refractive_index_at_long_wavelengths": 1.69, "electronic_permittivity": 2.86, "refractive_index_at_589_nm": 1.72, "refractive_index_at_589_nm_by_polarisation": {"nearly perpendicular to the bc plane": 1.67, "along b": 1.67, "at 6° from c": 1.81}, "birefringence_at_long_wavelengths": 0.136, "birefringence_at_589_nm": 0.145, "abbe_number": 42, "onset_of_direct_absorption_at_1_per_μm_eV": 5.22, "onset_above_band_gap_eV": 0.88, "onset_of_direct_absorption_at_10_per_μm_eV": 5.44, "direct_absorption_at_589_nm_per_μm": 0, "efficiency_of_an_ideal_solar_cell_0.5_μm_thick_by_direct_absorption_percent": 0.0}, "ground_state": {"method": "r²SCAN+U+rVV10", "program": "dft", "energy_above_hull_meV_per_atom": 50, "magnetic_order": "ferromagnetic", "kind_of_order_is_decided_in_this_method": false}, "notes_on_the_results": {"notes": ["Every transition is moved up by 1.07 eV, which makes the least direct gap 5.20 eV, as in HSE06. The band gap in HSE06 is 4.34 eV, and without a phonon or the flip of a spin nothing is absorbed between the two.", "The transition across r²SCAN+U+rVV10's least direct gap, at a point near k = (0.69, 0, −0.43), is weak: its Kane energy 2|p|²/m is 0.01 eV, as a mean over polarisations. The first transition at that point whose mean Kane energy is 1 eV or more lies 2.18 eV higher.", "Some polarisation reaches 1 per μm at 5.21 eV, and at 5.32 eV all of them do, a spread of 0.11 eV. The first polarisation lies along a and the last along b, 90° apart.", "Up to 12 eV, the mean ε₂, smoothed, has peaks of 1.5 at 6.1 eV, 2.2 at 7.9 eV and 4.0 at 11.6 eV.", "The remaining notes are on the crystal's structure and ground state.", "The magnetic order is undecided, since the lowest states are too close to rank with confidence.", "The gap depends on the order: in r²SCAN+U+rVV10 and on the same k-points, another state, with opposed spins and no net moment, has a gap that is 0.24 eV wider."]}, "run_times": {"this_property": ["HSE06 single point with band energies (24 atoms, 3×3×3 k-mesh, bands at 9 k-points, spin-polarised): 51 s on 16 vCPUs (AMD EPYC).", "r²SCAN+U+rVV10 single point with independent-particle optics, 2 runs (24 atoms, 160 k-points, spin-polarised): 71 s (1 k-point for the optics, 49 empty bands) and 9.9 min (73 empty bands) on 16 vCPUs (AMD EPYC).", "Together these used 3.2 vCPU-hours."]}}